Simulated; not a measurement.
{"formula": "BaCaRu2Si2", "space_group": "P4mm", "property": "Mössbauer parameters", "of": {"nucleus": "99Ru"}, "method": {"name": "r²SCAN", "program": "dft", "known_error": "In our tests its isomer shifts missed 11 measured ones by 0.06 mm/s on average, of a range of 1.9."}, "notes": ["The parameters are for atoms at rest. Velocities are for the γ ray of 89.4 keV. The coupling is eQVzz, for the excited level's tabulated quadrupole moment Q of +231 mb (Stone, IAEA, INDC(NDS)-0833, 2021).", "The isomer shift is against Ru metal, from the density at the nucleus by a straight line that is fitted to the measured shifts of 11 sites. Four of those are complex ions, which we calculated in salts of our own choice. We haven't compared this nucleus's calculated couplings with measured ones."], "structure": {"cell": {"a": 4.281, "c": 7.671}, "sites": [["Ba", "1a", 0, 0, 0], ["Ca", "1b", 0.5, 0.5, 0.3879], ["Ru", "2c", 0.5, 0, 0.6598], ["Si", "1a", 0, 0, 0.5241], ["Si", "1b", 0.5, 0.5, 0.8011]], "relaxed_in": "r²SCAN", "starting_structure": "a calculated one from the Open Quantum Materials Database"}, "values": {"sites": {"Ru": {"isomer_shift_mm_per_s": -0.33, "quadrupole_coupling_mm_per_s": 0.73, "Vzz_1e21_V_per_m2": 9.45, "asymmetry": 0.11, "Vzz_axis": "along c"}}}, "ground_state": {"method": "r²SCAN", "program": "dft", "energy_above_hull_meV_per_atom": 23, "magnetic_order": "none"}, "notes_on_the_results": {"notes": ["By Löwdin's projections, Ru's d orbitals hold 7.59 electrons, and dxy + dx²−y² − (dxz + dyz)/2 − dz² is −0.28, with z along the axis of Vzz. These counts move charge from anions to cations, so they compare only between sites with like neighbours, and to about 0.03 electron. A positive imbalance makes Vzz more positive, but uneven p orbitals, which aren't counted, often outweigh it."]}, "run_times": {"this_property": ["r²SCAN single point with electric field gradients (6 atoms, 2,744 k-points): 14 s on 16 vCPUs (AMD EPYC).", "r²SCAN single point with electric field gradients (6 atoms, 1,440 k-points): 27 s on 4 vCPUs (AMD EPYC).", "r²SCAN single point (6 atoms, 640 k-points): 20 s on 4 vCPUs (AMD EPYC).", "Together these used 6.9 vCPU-minutes."]}}